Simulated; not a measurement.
{"material": "amorphous As₄₈Se₅₂", "nominal_atomic_percent": {"As": 48.0, "Se": 52.0}, "how_its_cells_were_made": "A learned potential (a NEP) cooled 6 melts of about 100 atoms (starting temperature 1200 K) at 0.7 K/ps, under 0.3 GPa, and another, PET-MAD, annealed them. VASP, in r²SCAN+rVV10 without spin, then relaxed each glass's atoms and volume at 0 K. The melts were cooled under a load, which was chosen to bring six trial glasses near their measured densities. So fast a quench leaves more disorder than a real glass has, and the composition may really crystallise or unmix.", "cells": 6, "density": {"method": "The volume that VASP's r²SCAN+rVV10 gave after the learned potential's quench.", "known_error": "It was about 4% under the measured density in 32 chalcogenide glasses and films.", "g_per_cm3": 4.47}, "thermal_conductivity": {"method": "Calculated by the harmonic theory of Allen and Feldman, in r²SCAN+rVV10 without spin, by our plane-wave PAW DFT code. That relaxed each cell's atoms again at its volume, to 0.003 eV/Å, and found its force constants by perturbation theory, at 300 eV and Γ. They were interpolated to 4×4×4 wavevectors, with the long-ranged forces of the Born charges. A mode's diffusivity sums its couplings to the others by the heat flux, and we gave that sum's delta function a Gaussian's standard deviation of 0.39 to 0.41 meV, which is four spacings of the lower half of the modes. The modes have Bose–Einstein statistics, and the structure is frozen at every temperature. Anharmonicity, the long free paths of sound waves, any electrons' heat and a film's interfaces are left out.", "known_error": "It usually reads low, and it failed its check on changes. For about 35 chalcogenide glasses and films at room temperature, it gave a median of about 0.75 of the measured value, and 0.6 to 1.15 for eight in ten. Most bulk selenides read about 0.7, as did Ge₂Sb₂Te₅, the best-measured film, while one laboratory's films and two Te-rich glasses mostly read high. It followed the changes among bulk Ge–Ga–Se glasses, but among like tellurides it did worse than assuming none. Other temperatures are unchecked, and many such glasses soften or crystallise below 600 K.", "numerical_tests": "In tests on about ten chalcogenide cells, another k-point moved the value at 300 K by up to 4%, and the recommended 500 eV by about 1% at most. Leaving out the Born charges' forces lowered it by 2 to 6%. VASP's force constants, with our own sum, gave 7% more in one cell. Twice the atoms moved GeSe₂'s by −1 ± 3%.", "at_300_k_w_per_m_k": 0.154, "its_standard_error_over_the_cells": 0.004, "by_cell_at_300_k_w_per_m_k": {"1": 0.163, "2": 0.152, "3": 0.153, "4": 0.139, "5": 0.158, "6": 0.16}, "thermal_diffusivity_at_300_k_mm2_per_s": 0.112, "by_temperature_w_per_m_k": {"100 K": 0.137, "150 K": 0.146, "200 K": 0.151, "250 K": 0.153, "300 K": 0.154, "400 K": 0.155, "500 K": 0.156, "600 K": 0.156}}, "minimum_thermal_conductivity": {"method": "Cahill and Pohl's formula, for comparison, with the speeds of sound from Voigt's averages of VASP's r²SCAN+rVV10 elastic constants. For those a learned potential proposed how the ions follow a strain.", "known_error": "It reads high. For about 35 chalcogenides, the value at 300 K was a median 1.3 times the measured one, and 1.1 to 2.1 for eight in ten. Such cells' Young's moduli average about 14% under the measured ones, so the speeds are probably a little low.", "longitudinal_and_transverse_speeds_km_per_s": [2.24, 1.16], "at_300_k_w_per_m_k": 0.27, "at_high_temperature_w_per_m_k": 0.27}, "thermodynamics": {"method": "Our harmonic sums over the same r²SCAN+rVV10 modes of our DFT code, at constant volume.", "known_error": "They weren't checked against measurements. They leave out anharmonicity, expansion, the glass transition and the configurational entropy.", "heat_capacity_j_per_g_k": {"100 K": 0.225, "150 K": 0.269, "200 K": 0.29, "250 K": 0.301, "300 K": 0.308, "400 K": 0.315, "500 K": 0.318, "600 K": 0.32}, "vibrational_entropy_at_300_k_j_per_k_and_mole_of_atoms": 41.4, "zero_point_energy_mev_per_atom": 26.4}, "vibrations": {"method": "Our sums over the same harmonic r²SCAN+rVV10 modes and Allen–Feldman diffusivities of our DFT code, with the cells pooled. A participation ratio is 1 where all atoms share a mode's energy equally.", "known_error": "They weren't checked against measurements. In four cells of various glasses, VASP's wavenumbers agreed within about 5 cm⁻¹ (root mean square). So small a cell describes the lowest band poorly, and overstates a localised mode's participation ratio.", "columns": ["per cent of the modes", "their mean diffusivity in mm²/s", "per cent of the conductivity at 300 K", "their mean participation ratio at Γ", "per cent of the infrared intensity at Γ, by the Born charges of every cell"], "by_wavenumber_per_cm": {"0 to 20": [2.9, 0.417, 11.2, 0.43, 0.2], "20 to 40": [9.0, 0.276, 23.3, 0.48, 0.9], "40 to 60": [10.6, 0.205, 20.3, 0.48, 1.6], "60 to 80": [10.3, 0.153, 14.7, 0.44, 2.5], "80 to 100": [9.4, 0.118, 10.3, 0.42, 3.1], "100 to 120": [7.8, 0.077, 5.5, 0.36, 3.7], "120 to 140": [6.1, 0.045, 2.5, 0.26, 2.1], "140 to 160": [2.7, 0.019, 0.5, 0.14, 1.3], "160 to 180": [0.5, 0.009, 0.0, 0.05, 2.1], "180 to 200": [2.3, 0.014, 0.3, 0.07, 8.6], "200 to 220": [8.0, 0.036, 2.5, 0.18, 32.6], "220 to 240": [10.9, 0.041, 3.8, 0.27, 19.7], "240 to 260": [11.3, 0.037, 3.5, 0.25, 13.0], "260 to 280": [7.1, 0.027, 1.6, 0.18, 6.8], "280 to 300": [0.9, 0.013, 0.1, 0.1, 1.7]}}, "dielectric_response": {"method": "Perturbation theory in r²SCAN+rVV10 by our DFT code, on one shifted k-point, with the ions' part from the harmonic modes at Γ. One soft mode can dominate that part in a cell, so these are medians over every cell.", "known_error": "These weren't checked against measurements, and defect levels in a quenched cell's gap can inflate them. In 99 chalcogenide cells the electronic constant was a median 6% above that of a method in VASP, and the static one 9%. In cells 1 and 2, the program warned that the k-points may be too few for this response.", "electronic_dielectric_constant": 9.04, "static_dielectric_constant": 12.4, "mean_born_charges_e": {"As": 1.3, "Se": -1.2}}, "run_times": ["r²SCAN+rVV10 relaxation, perturbation theory with a field and Allen–Feldman sums in our DFT code, 6 runs (100 atoms): 938 to 1,122 s each on 16 vCPUs (AMD EPYC)."]}